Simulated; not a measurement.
{"step": "SiBr2* → SiBr* + Br*", "face": "Mo(111)", "about": "Part of a network of reactions for the thermal atomic layer deposition of Mo on itself. The slab was cut from the crystal at rev-vdW-DF2's lattice (a = 3.149 Å), and is 9.7 Å thick, with its lowest 50% of atoms held. In rev-vdW-DF2 its surface energy is 8% above that of the lowest face that was tried, (110). In rev-vdW-DF2's tests of this slab with Cl, CO and an adatom, a finer k-mesh than the energies' moved an energy of adsorption by up to 0.03 eV (1.5%), a wider cell (where the site was the same) by 0.010 eV (0.6%), and more held layers by 0.06 eV (3.7%), where the percentages are of those energies' mean size.", "method": "Plane-wave PAW DFT in our DFT code. rev-vdW-DF2 made the structures and vibrations, from starts that learned potentials proposed, and r²SCAN+rVV10, optB88-vdW and RPBE are single points on those structures. optB88-vdW is close kin to rev-vdW-DF2, so their agreement shows little, and RPBE has no dispersion, so it binds large fragments too weakly. A star marks what is adsorbed. Each fragment is alone in its cell on a clean face, where a film that grows is crowded and rough. Energies are electronic, with no zero-point energy unless they say so. The slab is Mo84, with its lowest 42 atoms held, in a cell of 1.20 nm² by 25 Å, with a dipole correction. Its k-mesh is 2×2 shifted for structures and 3×3 shifted for energies, which are extrapolated from a Gaussian smearing of 0.2 eV. Each energy had a search for lower electronic states. rev-vdW-DF2's also tested for a magnet, and the other methods have spin only where it found one. Wavenumbers are with the slab held still, so by the reduced mass the stretch of a bond to one of its atoms is too low, by up to about half where that atom is much the lighter. Reactants and products are each at their lowest found, and apart, from runs that aren't among those timed here. Free molecules and solids were relaxed in rev-vdW-DF2 too, in cells and meshes of their own, and each method has one cutoff for them and the slab. Atoms count as bonded within 1.22 times the sum of their covalent radii plus 0.1 Å, and hollows of different stacking aren't told apart.", "search": "The learned potential PET-MAD began 18 scans and 40 guesses with the bonds half made, and refined the lowest, which it also tried at 24 other places. Another learned potential climbed from 32 copies of the lowest tops. DFT tried 2 of the lowest paths, and a lower one may exist. Moves between sites and conformers are taken to be faster than the step. One calculator jumped between all these structures, which is the likely cause of any warning on its trajectory's energy.", "known_errors": ["Against 15 barriers of small molecules on Ru, Rh, Ir and NiAl, derived from measurements (three are those of functionals that match molecular beams, one of them RPBE), the mean absolute error was 0.41 eV (46% of the mean size) in rev-vdW-DF2, 0.50 (55%) in r²SCAN+rVV10, 0.35 (39%) in optB88-vdW and 0.16 (18%) in RPBE. On average rev-vdW-DF2 put the 7 from the gas 0.56 eV (77%) too low, the 5 splittings on the surface 0.29 eV (31%) too low and the 3 recombinations 0.28 eV (22%) too high. In rev-vdW-DF2, 29 differences between them of over 0.2 eV (0.87 on average) were 58% off, and 86% had the right sign. So rev-vdW-DF2 missed our pass mark (0.2 eV and 25%, with differences under 50% off and 85% right in sign). RPBE met it. Trends between faces are barely tested. No measured case had a halogen, a precursor or a large ligand, or was on Mo or a silicide.", "A random 162 steps were searched again on PET-MAD alone, about three times as hard and from another seed. In rev-vdW-DF2 its top was over 0.1 eV lower (about 14% of a typical barrier) in 24, and that much higher in 11. Only 10 of the lower ones were converged saddles that lead to the products, and those were at most 0.5 eV lower.", "As a test of the program alone, VASP made r²SCAN+rVV10 single points on the same structures for 1099 steps of smaller fragments without spin. Its barriers differed from our DFT code's by a mean 0.004 eV (0.6% of their mean size), and by at most 0.03."], "outcome": "The top is a saddle that was converged on DFT's forces, with a negative curvature along its mode. DFT relaxations from its two sides gave the structures before and after it. Those could stop at 0.05 eV/Å, so either may be a shelf and no true minimum.", "top_above_the_reactants_eV": {"rev-vdW-DF2": 0.03, "r²SCAN+rVV10": 0.05, "optB88-vdW": 0.03, "RPBE": 0.06, "range": "0.03 eV, of values near zero (0.02 eV without RPBE)"}, "top_above_the_free_molecule_eV": {"rev-vdW-DF2": -3.68, "r²SCAN+rVV10": -4.11, "optB88-vdW": -3.67, "RPBE": -2.79, "range": "1.32 eV, 37% of their mean size (0.44 eV without RPBE)", "signs": "agree"}, "rates": {"about": "By transition-state theory, at kT/h over the highest in free energy of the top and the two sides, with no tunnelling, diffusion or count of equivalent paths. Where two fragments meet, a constant is per site, and is to be multiplied by both coverages. The adsorbate's atoms vibrate harmonically on a rigid slab, with imaginary modes and those under 50 cm⁻¹ raised to that, which understates the entropy of what is loosely bound.", "°C": [200, 300, 400], "forward": {"rev-vdW-DF2_zero_point_change_to_the_top_eV": -0.01, "rev-vdW-DF2_prefactor_over_the_top_at_300_°C_per_s": "3.1e+12", "log10_rate_constant_per_s": {"rev-vdW-DF2": [12.2, 12.3, 12.3], "r²SCAN+rVV10": [12.0, 12.1, 12.2], "optB88-vdW": [12.2, 12.3, 12.3], "RPBE": [12.0, 12.1, 12.1], "range": [0.2, 0.2, 0.2], "range_without_RPBE": [0.2, 0.2, 0.1]}}, "from_the_gas": {"about": "Of an ideal gas that is trapped at every collision, and then either leaves or takes this step, on 15 sites a nm².", "collisions_per_site_and_s_at_10_Pa": [5900.0, 5400.0, 4900.0], "log10_chance_per_collision": {"rev-vdW-DF2": [0.0, 0.0, 0.0], "r²SCAN+rVV10": [0.0, 0.0, 0.0], "optB88-vdW": [0.0, 0.0, 0.0], "RPBE": [0.0, 0.0, 0.0], "range": [0.0, 0.0, 0.0], "range_without_RPBE": [0.0, 0.0, 0.0]}}}, "in_rev-vdW-DF2": {"apart": {"SiBr2*": "Br to 1 Mo (×2); Si to 3 Mo", "Br*": "Br to 3 Mo"}, "along_the_path": {"before": {"eV_against_the_top_on_the_structures_mesh": -0.03, "parting_Br1–Si2_Å": 2.52, "bonded": "Br to 1 Mo (×2); Si to 3 Mo"}, "top": {"eV_against_the_top_on_the_structures_mesh": 0.0, "parting_Br1–Si2_Å": 2.82, "bonded": "Br to 1 Mo (×2); Si to 3 Mo"}, "after": {"eV_against_the_top_on_the_structures_mesh": -2.44, "parting_Br1–Si2_Å": 5.53, "bonded": "Br to 1 Mo; Si to 7 Mo; Br to 3 Mo"}}, "at_the_top": {"bonds_to_the_slab_Å": {"Br1–Mo(s)": [2.55], "Si2–Mo(s)": [2.43, 2.53, 2.95], "Br3–Mo(s)": [2.64]}, "own_bonds_Å": {"Br1–Si2": 2.82, "Si2–Br3": 2.47}, "bader_charge_e": -0.77, "bader_charges_e": {"Br1": -0.52, "Si2": 0.27, "Br3": -0.53}, "work_function_eV": {"clean": 4.27, "with_it": 4.59}, "d_band_centre_of_the_bonded_atoms_when_clean_eV": -0.12, "largest_move_of_a_slab_atom_Å": 0.16, "wavenumbers_cm-1": "79i 25 38 42 74 141 161 259 315", "structure_Å": "Br1 0.00 0.00 2.59; Si2 -0.72 2.50 1.50; Br3 -2.90 2.72 2.66; Mo(s) 0.05 -0.69 0.13; Mo(s) -0.80 1.65 -0.77; Mo(s) 0.99 3.73 0.10; Mo(s) -3.30 2.16 0.11"}}, "notes": ["SiBr* has no energy, as it relaxed to Br* + Si*.", "Past the top further bonds part, to give 2 Br* + Si*, so the path doesn't end at the equation's products, and any backward rate follows only from detailed balance.", "No barrier was sought between the gas and its adsorbed state."], "run_times": ["a search for a fragment's poses with the learned potential PET-MAD (87 atoms): 690 s on 16 vCPUs (Intel Xeon).", "a search for a step's saddles with the learned potential PET-MAD (87 atoms): 416 s on 16 vCPUs (AMD EPYC).", "rev-vdW-DF2 search for a saddle and its ends in our DFT code, with the learned potential PET-MAD choosing the steps (87 atoms): 1,443 s on 16 vCPUs (Intel Xeon).", "rev-vdW-DF2 relaxation of a slab in our DFT code (84 atoms): 71 s on 16 vCPUs (Intel Xeon).", "rev-vdW-DF2 single point on a slab in our DFT code, with a search for lower electronic states, 3 runs (84 to 87 atoms): 55 to 929 s each on 16 vCPUs (AMD EPYC, Intel Xeon).", "r²SCAN+rVV10 single point on a slab in our DFT code, with a search for lower electronic states, 2 runs (84 to 87 atoms): 183 to 191 s each on 16 vCPUs (AMD EPYC).", "optB88-vdW single point on a slab in our DFT code, with a search for lower electronic states, 2 runs (84 to 87 atoms): 81 to 126 s each on 16 vCPUs (Intel Xeon).", "RPBE single point on a slab in our DFT code, with a search for lower electronic states, 2 runs (84 to 87 atoms): 50 to 168 s each on 16 vCPUs (Intel Xeon).", "searches for saddles and their ends with a learned potential, and not DFT (87 atoms): 34 s on one shared H100.", "rev-vdW-DF2 force constants of an adsorbate by finite differences in our DFT code (87 atoms): 1,132 s on 16 vCPUs (Intel Xeon)."]}